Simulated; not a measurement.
{"material": "amorphous Si₄₅N₂₁C₁₈H₁₆ at 2.093 g/cm³", "nominal_atomic_percent": {"C": 18.0, "H": 16.0, "N": 21.0, "Si": 45.0}, "how_its_cells_were_made": "Learned potentials (NEPs) cooled 6 melts of about 113 atoms (starting temperature 3300 to 4000 K) at 7.2 to 30 K/ps, at the stated density. Of several coolings of each, the amorphous one of lowest energy was annealed by the learned potential PET-MAD. The amorphous ones were 6 from the NEP fitted to PBEsol. VASP, in r²SCAN+rVV10 without spin, then relaxed each glass's atoms at 0 K. Springs hindered gas molecules from forming while it was hot. The density is an input. So fast a quench leaves far more dangling bonds than a real film has, and the composition may really crystallise or unmix.", "cell": "Number 5 of 6. One cell's values scatter about the glass's.", "atoms_in_the_cell": {"C": 20, "H": 19, "N": 23, "Si": 51}, "structure": {"method": "A learned potential's quench, last relaxed in r²SCAN+rVV10 by our DFT code.", "cubic_cell_side_angstrom": 11.691, "positions_angstrom": {"C": [[6.59, 9.89, 4.13], [6.64, 0.22, 1.66], [6.47, 4.76, 1.25], [7.03, 9.92, 10.66], [9.43, 10.57, 9.06], [4.78, 2.38, 8.73], [9.2, 7.54, 3.21], [4.92, 0.25, 10.93], [8.56, 2.56, 1.78], [6.58, 6.75, 10.75], [10.5, 4.7, 2.0], [11.64, 0.63, 10.02], [9.27, 11.56, 3.45], [9.66, 9.57, 0.7], [9.13, 2.24, 8.92], [9.42, 9.6, 5.78], [0.15, 11.68, 1.39], [0.04, 7.37, 1.2], [4.39, 4.56, 10.75], [7.15, 9.11, 7.48]], "H": [[1.64, 7.72, 3.54], [4.36, 4.98, 3.0], [2.41, 3.84, 8.93], [1.96, 0.87, 3.57], [11.5, 5.47, 10.83], [6.66, 2.94, 6.77], [11.23, 7.58, 5.12], [2.25, 0.58, 8.56], [11.68, 3.36, 9.12], [1.18, 4.13, 3.43], [8.87, 2.34, 4.44], [9.74, 7.93, 8.11], [1.61, 2.38, 1.79], [8.78, 3.49, 6.36], [2.2, 4.97, 0.67], [11.19, 0.03, 5.39], [10.96, 2.57, 6.8], [0.64, 7.72, 8.77], [10.88, 4.4, 4.71]], "N": [[6.95, 8.71, 1.36], [6.91, 4.34, 9.07], [4.63, 9.89, 9.0], [6.87, 0.23, 8.73], [10.73, 2.56, 11.52], [7.5, 7.39, 5.5], [2.13, 9.25, 1.5], [4.68, 2.43, 1.1], [6.87, 2.31, 10.98], [11.15, 2.2, 3.24], [11.34, 9.4, 3.22], [8.88, 6.75, 0.76], [3.06, 0.18, 1.44], [4.52, 8.98, 2.76], [4.67, 9.35, 0.07], [4.02, 6.81, 1.14], [2.67, 1.98, 10.78], [2.16, 6.77, 10.57], [8.73, 4.4, 11.17], [9.04, 0.73, 6.69], [2.3, 10.86, 10.8], [9.07, 0.39, 11.56], [6.2, 6.85, 3.19]], "Si": [[6.41, 10.2, 8.86], [7.62, 9.17, 5.59], [5.55, 3.58, 0.16], [6.33, 8.37, 11.4], [7.73, 6.53, 3.98], [11.39, 3.98, 3.37], [10.22, 6.42, 1.84], [9.08, 9.2, 7.73], [5.52, 1.78, 2.5], [5.85, 3.56, 7.85], [3.96, 10.45, 10.49], [11.35, 10.55, 9.28], [2.88, 6.53, 6.86], [11.2, 8.83, 11.5], [4.97, 5.74, 7.52], [2.09, 7.44, 8.92], [9.74, 3.66, 0.74], [9.5, 2.4, 7.06], [7.82, 1.37, 0.59], [10.51, 10.54, 2.19], [9.46, 1.75, 3.21], [8.79, 10.45, 10.91], [9.75, 11.38, 5.43], [7.72, 5.73, 0.07], [8.57, 0.46, 8.4], [3.7, 8.52, 1.35], [8.62, 8.26, 1.5], [5.79, 1.27, 9.67], [10.83, 2.33, 9.76], [0.46, 6.75, 11.2], [4.51, 9.94, 4.19], [10.33, 8.51, 4.41], [3.75, 1.27, 0.23], [7.52, 11.1, 3.07], [5.96, 10.84, 0.25], [3.61, 0.33, 3.08], [3.38, 9.21, 8.02], [8.0, 3.39, 9.96], [5.73, 5.55, 9.7], [5.2, 5.86, 2.14], [1.78, 10.79, 0.79], [0.74, 1.41, 2.46], [6.14, 8.52, 2.85], [3.21, 5.78, 11.61], [3.5, 3.19, 9.72], [0.89, 8.38, 2.43], [4.15, 8.38, 6.02], [7.29, 3.75, 2.63], [6.29, 7.52, 6.77], [1.79, 0.68, 9.97], [10.81, 0.83, 11.67]]}}, "density": {"method": "It's an input.", "g_per_cm3": 2.09}, "pressure": {"method": "The static pressure at that density, in r²SCAN+rVV10 by our DFT code.", "known_error": "It was within 1.5 GPa of VASP's in 19 films. It depends on the quench, and isn't a prediction of a deposited film's stress.", "gpa": -3.8}, "thermal_conductivity": {"method": "Calculated by the harmonic theory of Allen and Feldman, in r²SCAN+rVV10 without spin, by our plane-wave PAW DFT code. That relaxed the cell's atoms again at its volume, to 0.003 eV/Å, and found its force constants by perturbation theory, at 500 eV and the k-point (¼, ¼, ¼). They were interpolated to 4×4×4 wavevectors. The long-ranged forces of the Born charges are left out in this cell, where the filled and empty levels at that k-point, which may be a defect's, lie within 0.5 eV, and the levels there are smeared by 0.05 eV. A mode's diffusivity sums its couplings to the others by the heat flux, and we gave that sum's delta function a Gaussian's standard deviation of 1.6 meV, which is four spacings of the lower half of the modes. The modes have Bose–Einstein statistics, and the structure is frozen at every temperature. Anharmonicity, the long free paths of sound waves, any electrons' heat and a film's interfaces are left out.", "known_error": "It failed its check, and can read far too low. For 17 films of silicon nitride, silicon and carbon at room temperature, it gave a median 0.7 of the measured value, and 0.4 to 1.0 for eight in ten. It told them apart no better than one constant does. Hydrogenated silicon came out at a third of the measured value, and a bulk diamond-like carbon at under a tenth. Three carbon films read 0.8 to 1.5 at room temperature, and 0.4 to 0.9 at 100 K.", "at_300_k_w_per_m_k": 0.65, "along_x_y_and_z_at_300_k_w_per_m_k": [0.663, 0.756, 0.531], "by_temperature_w_per_m_k": {"100 K": 0.283, "150 K": 0.425, "200 K": 0.526, "250 K": 0.598, "300 K": 0.65, "400 K": 0.717, "500 K": 0.755, "600 K": 0.779}}, "notes_on_the_results": {"remarks": ["The cells that count have small voids, as 2% of their volume lies over 2.5 Å from any atom."]}, "run_times": ["r²SCAN+rVV10 relaxation, perturbation theory and Allen–Feldman sums in our DFT code (113 atoms): 703 s on 16 vCPUs (AMD EPYC)."]}